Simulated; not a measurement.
{"formula": "(H3O)LiSO4", "space_group": "Pna2_1", "property": "point defect", "of": {"defect": "O vacancy", "site": ["O", "4a", 0.0133, 0.2995, 0.4678]}, "method": {"name": "r²SCAN supercell at one k-point, searched from several starting structures in PBEsol, corrected for its size, and set against HSE06's band edges", "program": "VASP 6.6.1, with our DFT code for the band edges and the permittivity, and pydefect 0.10.1 for the correction", "known_error": "Seven anion vacancies' levels were 0.6 eV from measured ones on average; formation energies were 0.5 eV off for Schottky and Frenkel pairs, nearly all in halides, and a like calculation of neutral oxygen vacancies was 0.8 eV off."}, "notes": ["Charges from +2 to 0 were calculated, in a supercell of 80 atoms whose images lie 10.1 Å apart. There, at one mean-value k-point, away from Γ, VASP relaxed ten defect structures with PBEsol, and then, with r²SCAN, the best at each charge that the defect held. A relaxation stops, often at its first step in the second functional, once it is predicted to gain under 4 meV more in the first or 8 meV in the second, and that gain is counted. One that runs out of steps may have up to 50 meV left. The size correction (after Kumagai and Oba) uses a static permittivity of 5.0 to 6.6 by axis. Of three sites it is on the one that is lowest at a charge of +2, by 2.08 and 2.16 eV in PBEsol. Its other charges were started only there, and on another site its levels may differ. Of the five sites that O has, only three were calculated.", "The remaining notes are on the crystal's structure and ground state.", "The gap in r²SCAN is typically 20 to 30% too narrow, by our tests."], "caution": "Some of these results are doubtful; see the notes after them.", "values": {"host_band_gap_eV": 7.69, "stable_charges": [2, 0], "further_charges_may_be_stable": true, "transition_levels": [{"charges": "+2/0", "above_valence_band_eV": 2.84, "below_conduction_band_eV": 4.85}], "formation_energy_with_fermi_level_at_valence_band_top_eV": {"+2": -3.75, "0": 1.94}, "formation_energy_with_fermi_level_in_mid_gap_eV": 1.94, "growth_for_these_energies": {"favours_the_defect": "most", "chemical_potentials_from_elements_at_0_K_eV": {"O": -1.78}, "in_equilibrium_with": ["the phases into which the crystal would decompose, in its place", "H₂ gas at 1000 K and 1 bar", "solid (H₅O₂)₂(SO₄) from the Materials Project", "solid (H₃O)HSO₄ from the Materials Project"]}, "opposite_growth": {"chemical_potentials_from_elements_at_0_K_eV": {"O": -1.1}, "in_equilibrium_with": ["the phases into which the crystal would decompose, in its place", "O₂ gas at 1000 K and 1 bar"], "adds_to_formation_energy_eV": 0.68}}, "structure": {"cell": {"a": 8.425, "b": 8.345, "c": 5.622}, "sites": [["Li", "4a", 0.1989, 0.0825, 0], ["H", "4a", 0.01, 0.1793, 0.4846], ["H", "4a", 0.0926, 0.6471, 0.923], ["H", "4a", 0.1003, 0.3388, 0.3594], ["S", "4a", 0.1891, 0.9361, 0.5024], ["O", "4a", 0.0133, 0.2995, 0.4678], ["O", "4a", 0.0221, 0.9887, 0.5301], ["O", "4a", 0.1984, 0.7753, 0.4032], ["O", "4a", 0.2319, 0.554, 0.8396], ["O", "4a", 0.2322, 0.4427, 0.2392]], "relaxed_in": "r²SCAN", "starting_structure": "a calculated one from the Materials Cloud three-dimensional crystals database, as copied in the data set Massive Atomic Diversity"}, "ground_state": {"method": "r²SCAN", "program": "our DFT code", "energy_above_hull_meV_per_atom": 10, "magnetic_order": "none"}, "notes_on_the_results": {"notes": ["Aligned by the mean electrostatic potential, HSE06's valence-band top lies 0.85 eV below r²SCAN's, and its conduction-band bottom 0.37 eV above r²SCAN's, whose gap is 6.46 eV with the supercell's settings. Unless it is said below, a deep level stays put while those edges move, so its depth changes by that edge's shift.", "The level (+2/0) takes more than one electron at once (negative U), and there the charge +1 lies 1.67 eV higher.", "At a charge of +2, one H atom nearby moves 1.9 Å away from the site, and then has 1 O at 1.05 Å, while 2 other H atoms move 1.3 to 1.4 Å away from the site. At a charge of 0, its 3 nearest H (at first 1.01 Å away) move by up to 0.4 Å outwards and 0.8 Å inwards.", "These energies put the crystal 10 meV per atom above its competing phases of other formulas, which is within the functional's error, so it is taken as level with them, which narrows the chemical potentials' range or fixes them.", "No run was made at a negative charge, since the search stops where PBEsol shows no level of the defect's own for more electrons, so such a state isn't ruled out.", "With the Fermi level at the valence-band top, the formation energy is 0.77 eV at a charge of +1. By these runs that charge is never stable.", "H₂ and O₂ are taken as no richer than at 1000 K and 1 bar, and all else is at 0 K. With the Fermi level less than 1.87 eV above the valence-band top its energy is below zero, so it would form until it had pushed the Fermi level back.", "Only the nearest neighbours are listed, so longer bonds may be left out. HSE06 often makes so wide a gap too narrow, by a few tenths of an eV or, in the widest, by over 2 eV, so levels may lie further from one edge or both than is given, and one just inside the true gap may be missed. The edges' error also passes into the formation energies of charged states, and of those with a shallow or localised carrier."]}, "run_times": {"this_property": ["Our DFT code, r²SCAN single point, 2 runs (40 atoms): 11 s (24 k-points) and 45 s (120 k-points) on 4 vCPUs (Intel Xeon 6975P-C).", "Our DFT code, HSE06 single point (40 atoms, 16 k-points): 60 s on 16 vCPUs (AMD EPYC).", "Our DFT code, r²SCAN single point with band energies (40 atoms, 54 k-points, bands at 4 k-points): 14 s on 16 vCPUs (AMD EPYC).", "Our DFT code, r²SCAN DFPT Γ-point phonons, permittivity and Born charges with their ground state (40 atoms, 24 k-points, further k-points of its own for the field's response): 3.0 min on 4 vCPUs (AMD EPYC 9R45).", "pydefect, finite-size charge corrections, 8 runs: 2 to 3 s each on 4 vCPUs, summing to 19 s.", "Its runs, timed or not, include those on the perfect crystal, and any on an element, but not those behind its hull of competing phases."]}}